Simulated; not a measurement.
{"formula": "Y2RhPd", "space_group": "P4/mmm", "property": "relaxed structure and formation energy", "method": {"name": "r²SCAN", "program": "dft", "known_error": "On alloys and other crystals with few anions or none in our tests, it missed measured formation enthalpies by 0.05 eV per atom and volumes by 1.5% on average. Its competing phases and elements may have used any of our builds. Put on one zero, their energies agreed within 0.13 meV per atom in nine of ten, but about one magnetic run in fifty ended in another state."}, "notes": ["A learned potential took the relaxation's first steps, and DFT finished it. No distortion of lower symmetry was looked for, except any that an order of spins or orbitals brings, so the crystal may be unstable against one.", "The hull is built from a list of measured and predicted phases of these elements, in the same method. Most of those were relaxed by a learned potential and then loosely by DFT, which in a few left the potential's cell as it was.", "In our tests the cohesive energies of 22 transition metals missed by 0.4 eV per atom on average, and a compound carries its elements' errors in proportion.", "The states at the Fermi level are averaged over about 0.1 eV.", "The formation energy is relative to hcp Y (ferromagnetic in r²SCAN, unlike the real metal; the moments lower that metal by about 40 meV per Y atom), fcc Rh and fcc Pd (ferromagnetic in r²SCAN, unlike the real metal; the moments lower that metal by about 10 meV per Pd atom)."], "structure": {"cell": {"a": 4.902, "c": 3.437}, "sites": [["Y", "2e", 0, 0.5, 0.5], ["Rh", "1a", 0, 0, 0], ["Pd", "1c", 0.5, 0.5, 0]], "relaxed_in": "r²SCAN", "before_relaxation": {"source": "a calculated one from the Alexandria database", "space_group": "P4/mmm", "cell": {"a": 4.888, "c": 3.515}, "sites": [["Y", "2e", 0, 0.5, 0.5], ["Rh", "1a", 0, 0, 0], ["Pd", "1c", 0.5, 0.5, 0]]}}, "values": {"formation_energy_eV_per_atom": -0.877, "energy_above_hull_meV_per_atom": 21, "cohesive_energy_eV_per_atom": 5.32, "band_gap_eV": 0.0, "states_at_fermi_level_per_eV_per_atom": 0.48, "unenhanced_sommerfeld_coefficient_mJ_per_K2_per_mol_of_atoms": 1.14, "density_g_per_cm3": 7.78, "volume_Å3_per_atom": 20.65, "magnetic_order": "none", "dimensions_of_bonding": 3, "is_polar": false, "nearest_neighbours_Å": {"Y–Pd": 2.99, "Y–Rh": 2.99}, "neighbours": {"Y": "4 Rh at 2.99 Å, 4 Pd at 2.99 Å and 6 Y (2 at 3.44 and 4 at 3.47 Å)", "Rh": "8 Y at 2.99 Å, 2 Rh at 3.44 Å and 4 Pd at 3.47 Å", "Pd": "8 Y at 2.99 Å, 2 Pd at 3.44 Å and 4 Rh at 3.47 Å"}, "lowest_mixture_of_other_formulas": [{"formula": "YPd", "space_group": "Cmcm", "share_of_atoms": 0.5, "formation_energy_eV_per_atom": -0.921, "structure_is_from": "the Materials Project"}, {"formula": "YRh", "space_group": "Pm-3m", "share_of_atoms": 0.5, "formation_energy_eV_per_atom": -0.874, "structure_is_from": "the Materials Project"}], "energy_above_that_mixture_meV_per_atom": 21}, "notes_on_the_results": {"notes": ["Another structure of this formula, one from Alexandria in space group P4/mmm too but with its atoms arranged differently, lies 7 meV per atom below the crystal. That structure has a formation energy of −0.883 eV per atom and 20.7 Å³ per atom, and is listed with 4 atoms in its primitive cell. On its own mesh of k-points, that structure's gap is zero in r²SCAN.", "No lower state came from starting with parallel or opposed spins."]}, "run_times": {"relaxation_and_ground_state": ["The learned potential PET-MAD, first guess at the structure, which DFT may not use (4 atoms): 14 s on 4 vCPUs (Intel Xeon).", "r²SCAN single point, 11 runs: from 5 s (4 atoms, 350 k-points, light settings) to 38 s (8 atoms, 192 k-points, spin-polarised, light settings) on 4 vCPUs (Intel Xeon), summing to 2.8 min.", "r²SCAN relaxation (4 atoms, 448 k-points, 6 steps): 12 s on 4 vCPUs (Intel Xeon).", "r²SCAN relaxation (4 atoms, 2,560 k-points, 6 steps): 18 s on 16 vCPUs (Intel Xeon).", "r²SCAN single point with band energies (4 atoms, 512 k-points, bands at 237 k-points): 15 s on 4 vCPUs (Intel Xeon).", "Together these used 19 vCPU-minutes."]}}